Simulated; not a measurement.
{"formula": "VFeZn", "space_group": "I4mm", "property": "electric field gradients and quadrupole couplings", "method": {"name": "r²SCAN", "program": "dft", "known_error": "In our tests on 74 crystals, none a known magnet or with a U, 83 quadrupole couplings lay typically 10% from the measured ones, but small ones can be far off, and in four salts with nearly degenerate d orbitals Fe's Mössbauer splittings were mostly 1.6 to 3 times too large."}, "notes": ["The gradients are for atoms at rest. Vzz is the tensor's principal value of largest size. A coupling is the size of eQVzz/h, for the isotope's tabulated quadrupole moment Q (Stone, IAEA, INDC(NDS)-0833, 2021).", "The gradients are those of the magnetic state, whose order, uneven filling of the orbitals or slight distortion can give a site a gradient or an asymmetry that the structure's symmetry forbids. Where it makes a site's atoms differ, the largest is given. An NQR line leaves out the hyperfine field of that order, which would split it.", "The remaining notes are on the crystal's structure and ground state.", "r²SCAN puts the magnetic metals Cr, Fe and Co too low in energy beside many of their compounds, so one that has been made can seem unstable, most of all where that element is among its competing phases.", "r²SCAN can give a metal moments that are too large, or that the real one lacks, and can choose the wrong order.", "r²SCAN's large moments on V made several metals' volumes over 5% too large in our tests."], "caution": "Some of these results are doubtful; see the notes after them.", "structure": {"cell": {"a": 3.09, "c": 8.268}, "sites": [["V", "2a", 0, 0, 0], ["Fe", "2a", 0, 0, 0.351], ["Zn", "2a", 0, 0, 0.6804]], "relaxed_in": "r²SCAN", "starting_structure": "a calculated one from the Alexandria database"}, "values": {"sites": {"V": {"Vzz_1e21_V_per_m2": -0.88, "asymmetry": 0.0, "Vzz_axis": "along c (towards a neighbouring Zn)", "isotope": "51V", "quadrupole_coupling_size_MHz": 1.1, "highest_NQR_line_MHz": 0.236}, "Fe": {"Vzz_1e21_V_per_m2": -1.46, "asymmetry": 0.0}, "Zn": {"Vzz_1e21_V_per_m2": -3.03, "asymmetry": 0.0, "isotope": "67Zn", "quadrupole_coupling_size_MHz": 8.93, "highest_NQR_line_MHz": 2.68}}}, "ground_state": {"method": "r²SCAN", "program": "dft", "energy_above_hull_meV_per_atom": 83, "magnetic_order": "ferrimagnetic", "kind_of_order_is_decided_in_this_method": false}, "notes_on_the_results": {"notes": ["By Löwdin's projections, V's d orbitals hold 4.09 electrons, and dxy + dx²−y² − (dxz + dyz)/2 − dz² is −0.10, with z along the axis of Vzz. These counts move charge from anions to cations, so they compare only between sites with like neighbours, and to about 0.03 electron. A positive imbalance makes Vzz more positive, but uneven p orbitals, which aren't counted, often outweigh it.", "At Fe and Zn, a coarser mesh of k-points may change the gradient by up to a quarter, or by 0.04 × 10²¹ V/m² where it is small.", "The remaining notes are on the crystal's structure and ground state.", "The magnetic order is undecided, since the lowest states are too close to rank with confidence."]}, "run_times": {"this_property": ["r²SCAN single point with electric field gradients, 2 runs (3 atoms, spin-polarised): 32 s (10,800 k-points) and 66 s (26,244 k-points) on 16 vCPUs (AMD EPYC).", "r²SCAN single point (3 atoms, 5,400 k-points, spin-polarised): 3.4 min on 4 vCPUs (Intel Xeon).", "Together these used 40 vCPU-minutes."]}}